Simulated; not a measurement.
{"formula": "Ba2SbO2Se2", "space_group": "I4/mmm", "property": "optical response and colour of a metal", "method": {"name": "r²SCAN", "program": "dft", "known_error": "In our tests on 21 metals, its reflectance near 633 nm missed the measured one by 4 percentage points in the median, but by 19 to 28 in copper, TiN and AuAl₂, and in an earlier test by 38 in VN."}, "notes": ["The spectrum is that of independent particles, without local fields or spin–orbit coupling. The free electrons' damping isn't calculated, but taken as 0.1 eV. The transitions between bands are smeared by 0.1 eV, and their lifetimes, which would smooth peaks and dips, are left out.", "A reflectance is a flat surface's at normal incidence, and the colour is that of its mirror reflection in daylight. They and ε are means over polarisations. The film is free-standing and has that mean ε, and the sunlight is AM1.5G. The sphere is far smaller than the wavelength, and a value for a range is a mean over photon energy.", "The lowest plasmon is taken as the first energy at which ε₁ rises through zero with an ε₂ under 2, or under 5 if that zero is sharp. The strongest peak of energy loss can lie far higher."], "structure": {"cell": {"a": 4.45, "c": 16.411}, "sites": [["Ba", "4e", 0, 0, 0.3781], ["Sb", "2a", 0, 0, 0], ["O", "4c", 0, 0.5, 0], ["Se", "4e", 0, 0, 0.1671]], "relaxed_in": "r²SCAN", "starting_structure": "a calculated one from the Alexandria database"}, "values": {"unscreened_plasma_energy_of_free_electrons_eV": 2.16, "least_unscreened_plasma_energy_over_polarisations_eV": 0.39, "polarisation_of_plasmon_and_onset": "across c", "lowest_plasmon_eV": 1.06, "interband_onset_eV": 2.02, "width_of_clear_window_above_plasmon_eV": 0.95, "reflectance_percent": {"450 nm": 25, "550 nm": 21, "633 nm": 21, "650 nm": 21}, "permittivity_at_633_nm": {"ε1": 7.4, "ε2": 1.6}, "interband_ε2": {"0.5 eV": 0.0, "0.75 eV": 0.0, "1 eV": 0.0, "1.25 eV": 0.0, "1.5 eV": 0.07, "2 eV": 1.7, "3 eV": 3.7, "5 eV": 7.2}, "colour_CIELAB": {"L*": 53, "a*": 5, "b*": -6, "C*": 8}, "sunlight_absorbed_by_an_opaque_piece_percent": 75, "daylight_through_a_10_nm_film_percent": 73, "width_of_hyperbolic_range_eV": 0.71, "absorption_of_a_small_sphere_in_water_um2_per_um3": {"400 to 700 nm": 5.0, "700 to 1350 nm": 2.4}, "mean_interband_ε2_from_800_to_2500_nm": 0.01}, "ground_state": {"method": "r²SCAN", "program": "dft", "energy_above_hull_meV_per_atom": 129, "magnetic_order": "none"}, "notes_on_the_results": {"notes": ["The free electrons' plasma energy is 2.16 eV (2.6 across c and 0.4 along c). The plasmon is given for light polarised across c, where the crystal conducts best. With the transitions between bands, the lowest plasmon lies at 1.06 eV, where that polarisation's ε₁ rises through zero and ε₂, with the free electrons' part, is 0.57. By axis, the lowest plasmons are: 1.06 eV across c and none under 8 eV (a zero at 5.44 eV is too damped) along c.", "Up to 8 eV, the mean ε₂ of the transitions between bands has local peaks of 2.8 at 2.2 eV, 5.8 at 3.4 eV, 8.3 at 4.8 eV and 7.8 at 6.1 eV. For light polarised across c, the ε₂ of the transitions between bands first reaches 1 at 2.02 eV. It stays under 1 from the plasmon up to 2.02 eV, which is a clear window of 0.95 eV.", "At 633 nm, by axis, ε is 5.5 + 0.87i across c and 11 + 3.1i along c. Depending on the polarisation, it reflects 16% across c and 30% along c, a contrast of 14 points.", "Between 0.5 and 5 eV, a small sphere of it in water absorbs with its most prominent peak at 0.85 eV, where its cross-section for each volume is 55 μm² per μm³ and ε is −3.5 + 1.1i for the polarisation that absorbs most. The sphere's plasmon needs ε₁ near −3.5 and a small ε₂.", "From 0.3 eV, the lowest energy that is looked at, to 1.01 eV the crystal is hyperbolic: ε₁ is negative for one polarisation and positive for another, and in both larger in size than ε₂. The loss matters least at 0.62 eV, where ε is −12 + 2.8i across c and 7.9 + 0.06i along c. Its upper end is set by the negative ε₁, and just beyond it ε is −0.56 + 0.65i across c."]}, "run_times": {"this_property": ["r²SCAN single point with independent-particle optics (7 atoms, 400 k-points, 200-point k-mesh for the optics, 96 bands, k·p interpolation between the k-points): 63 s on 4 vCPUs (Intel Xeon)."]}}